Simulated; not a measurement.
{"formula": "K3Zn(NO3)Cl4", "space_group": "Pnma", "property": "relaxed structure and formation energy", "method": {"name": "r²SCAN", "program": "dft", "known_error": "On oxides and halides in our tests, it missed measured formation enthalpies by 0.07 eV per atom and volumes by 1% on average. Its competing phases and elements may have used any of our builds. Put on one zero, their energies agreed within 0.13 meV per atom in nine of ten, but about one magnetic run in fifty ended in another state."}, "notes": ["A learned potential took the relaxation's first steps, and DFT finished it. No distortion of lower symmetry was looked for, except any that an order of spins or orbitals brings, so the crystal may be unstable against one.", "The hull is built from a list of measured and predicted phases of these elements, in the same method. Most of those were relaxed by a learned potential and then loosely by DFT, which in a few left the potential's cell as it was.", "A label such as K1 counts that element's sites, in the structure's order.", "Our list of phases has no other structure of this formula, so none was compared.", "The gap in r²SCAN is typically 20 to 30% too narrow, by our tests."], "structure": {"cell": {"a": 9.248, "b": 9.672, "c": 12.004}, "sites": [["K", "4c", 0.0768, 0.25, 0.0393], ["K", "8d", 0.1252, 0.5057, 0.317], ["Zn", "4c", 0.178, 0.25, 0.5913], ["N", "4c", 0.342, 0.25, 0.2696], ["Cl", "4c", 0.124, 0.25, 0.7767], ["Cl", "4c", 0.4652, 0.25, 0.0022], ["Cl", "8d", 0.193, 0.5588, 0.0501], ["O", "4c", 0.2117, 0.25, 0.2401], ["O", "8d", 0.0947, 0.6376, 0.786]], "relaxed_in": "r²SCAN", "before_relaxation": {"source": "a measured one from the Crystallography Open Database", "space_group": "Pnma", "cell": {"a": 9.256, "b": 9.726, "c": 12.073}, "sites": [["K", "4c", 0.0839, 0.25, 0.0373], ["K", "8d", 0.1227, 0.5042, 0.3177], ["Zn", "4c", 0.1797, 0.25, 0.592], ["N", "4c", 0.3432, 0.25, 0.2706], ["Cl", "4c", 0.1262, 0.25, 0.7762], ["Cl", "4c", 0.4662, 0.25, 0.0001], ["Cl", "8d", 0.1927, 0.5597, 0.0508], ["O", "4c", 0.2139, 0.25, 0.2416], ["O", "8d", 0.0942, 0.6386, 0.7876]]}}, "values": {"formation_energy_eV_per_atom": -1.572, "energy_above_hull_meV_per_atom": 0, "cohesive_energy_eV_per_atom": 3.45, "band_gap_eV": 3.99, "gap_is_direct": true, "least_direct_gap_eV": 3.99, "density_g_per_cm3": 2.39, "volume_Å3_per_atom": 22.37, "magnetic_order": "none", "dimensions_of_bonding": 3, "is_polar": false, "nearest_neighbours_Å": {"N–O": 1.25, "Zn–Cl": 2.26, "K–O": 2.71}, "neighbours": {"K1 and K2": "3 O at 2.71 to 2.96 Å and 6 Cl at 3.18 to 3.62 Å", "Zn": "4 Cl (2 at 2.26, 1 at 2.27 and 1 at 2.28 Å) [ZnCl₄ tetrahedron]", "N": "3 O (2 at 1.25 and 1 at 1.26 Å)", "Cl1 and Cl2": "1 Zn at 2.27 to 2.28 Å and 5 K at 3.18 to 3.62 Å", "Cl3": "1 Zn at 2.26 Å and 4 K at 3.18 to 3.32 Å", "O1 and O2": "1 N at 1.25 to 1.26 Å and 3 K at 2.71 to 2.96 Å"}, "shortest_distances_of_other_pairs_Å": {"K–N": 3.16, "K–Zn": 3.83}, "lowest_mixture_of_other_formulas": [{"formula": "K2ZnCl4", "space_group": "Pna2_1", "share_of_atoms": 0.583, "formation_energy_eV_per_atom": -1.921}, {"formula": "KNO3", "space_group": "Pnma", "share_of_atoms": 0.417, "formation_energy_eV_per_atom": -1.059, "structure_is_from": "the Materials Project"}], "energy_above_that_mixture_meV_per_atom": -11}, "measured": ["Measured at an unlisted temperature: a = 9.256 Å, b = 9.726 Å and c = 12.073 Å (Acta Crystallographica C 55, 06, 1999; COD 2008056). The relaxed volume is 1.2% smaller. In the measured cell, the relaxed fractional coordinates put every atom within 0.07 Å of its measured place.", "Measured: volume 22.64 Å³/atom (293 K, diffraction)."], "notes_on_the_results": {"notes": ["The formation energy is relative to bcc K, hcp Zn, N₂ molecules, Cl₂ molecules and O₂ molecules.", "The relaxed crystal is itself among the listed phases, one from the Materials Project, and the Materials Project or the COD lists a sample in its space group.", "No moments survive from a start with parallel spins.", "The band gap is direct, at Γ."]}, "run_times": {"relaxation_and_ground_state": ["The learned potential PET-MAD, first guess at the structure, which DFT may not use (48 atoms): 11 s on 4 vCPUs (AMD EPYC).", "r²SCAN single point, 2 runs (48 atoms): 16 s (8 k-points, spin-polarised) and 18 s (36 k-points) on 16 vCPUs (AMD EPYC).", "r²SCAN relaxation (48 atoms, 8 k-points, 4 steps): 16 s on 16 vCPUs (AMD EPYC).", "r²SCAN single point with band energies, 2 runs (48 atoms, 8 k-points): 13 s (bands at 4 k-points) and 40 s (bands at 46 k-points) on 16 vCPUs (AMD EPYC).", "Together these used 28 vCPU-minutes."]}}